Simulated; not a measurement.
{"formula": "Na3Li3CoF8", "space_group": "C2/m", "property": "refractive index and optical absorption", "method": {"name": "r²SCAN+U by independent particles, moved to HSE06's gap, without excitons, local fields, phonons or spin–orbit coupling", "program": "dft", "known_error": "We have no test on magnets, and in our tests on 54 other crystals with direct gaps over 1.2 eV, it missed the refractive index measured below the gap by 3% on average."}, "notes": ["In a magnet one shift for all transitions is crude, and those within an ion's own shell, which colour many such crystals, are missing.", "The onsets share the error of HSE06's gap. In our tests on 44 magnetic insulators of 3d metals, HSE06 missed the measured gap, mostly an edge of absorption, by 0.7 eV on average, and was usually too wide.", "The remaining notes are on the crystal's structure and ground state.", "In our tests on five chlorides and bromides, the gap in r²SCAN with a U was up to 1.5 eV too narrow. We have tested no fluoride, whose gap may be several eV too narrow.", "r²SCAN+U can choose the wrong magnetic order, or give one to a crystal that really has none.", "With a U, an order of the d orbitals can distort a crystal far more than it really does."], "caution": "The crystal's structure or ground state is in some doubt; see the notes after the results.", "values": {"refractive_index_at_long_wavelengths": 1.39, "electronic_permittivity": 1.93, "refractive_index_at_589_nm": 1.39, "birefringence_at_long_wavelengths": 0.001, "birefringence_at_589_nm": 0.001, "abbe_number": 91, "onset_of_direct_absorption_at_1_per_μm_eV": 7.08, "onset_above_band_gap_eV": 2.11, "onset_of_direct_absorption_at_10_per_μm_eV": 9.01, "direct_absorption_at_589_nm_per_μm": 0, "efficiency_of_an_ideal_solar_cell_0.5_μm_thick_by_direct_absorption_percent": 0.0}, "structure": {"cell": {"a": 10.413, "b": 6.029, "c": 6.235, "beta": 123.63}, "sites": [["Na", "2a", 0, 0, 0], ["Na", "4e", 0.25, 0.25, 0], ["Li", "2d", 0, 0.5, 0.5], ["Li", "4f", 0.25, 0.25, 0.5], ["Co", "2c", 0, 0, 0.5], ["F", "4i", 0.2334, 0, 0.7141], ["F", "4i", 0.2587, 0, 0.2781], ["F", "8j", 0.0097, 0.2446, 0.2865]], "relaxed_in": "r²SCAN+U (U = 2.3 eV on Co)", "starting_structure": "a calculated one from the Alexandria database"}, "ground_state": {"method": "r²SCAN+U", "program": "dft", "energy_above_hull_meV_per_atom": 50, "magnetic_order": "antiferromagnetic", "kind_of_order_is_decided_in_this_method": false}, "notes_on_the_results": {"notes": ["Every transition is moved up by 1.07 eV, which makes the least direct gap 4.98 eV, as in HSE06. That is also its band gap, to within 0.02 eV.", "The transition across r²SCAN+U's least direct gap is forbidden or nearly so: its Kane energy 2|p|²/m is under 0.01 eV. No transition at that point up to 3.0 eV higher has a mean Kane energy of 1 eV.", "Direct absorption that is under 1 per μm, but can still matter in a thick piece, begins at the least direct gap of 4.98 eV.", "Some polarisation reaches 1 per μm at 6.98 eV, and at 7.11 eV all of them do, a spread of 0.14 eV. The first polarisation lies at 23° from a and the last nearly perpendicular to the ab plane, 63° apart.", "Up to 12 eV, the mean ε₂, smoothed by 0.1 eV, has peaks of 1.4 at 9.7 eV and 1.2 at 10.8 eV.", "The remaining notes are on the crystal's structure and ground state.", "The crystal's structure is within 0.1 Å of space group R-3m.", "The crystal's relaxation began in space group R-3m with 15 atoms in the primitive cell, and didn't keep that symmetry.", "The magnetic order is undecided, since the lowest states are too close to rank with confidence."]}, "run_times": {"this_property": ["HSE06 single point with band energies (30 atoms, 18 k-points, bands at 6 k-points, spin-polarised): 77 s on 16 vCPUs (Intel Xeon).", "r²SCAN+U single point with independent-particle optics (30 atoms, 108 k-points, 196 bands, k·p interpolation between the k-points, spin-polarised): 2.2 min on 16 vCPUs (Intel Xeon).", "r²SCAN+U single point with independent-particle optics (30 atoms, 108 k-points, 1 k-point for the optics, 57 empty bands, spin-polarised): 96 s on 16 vCPUs (Intel Xeon).", "Together these used 81 vCPU-minutes."]}}